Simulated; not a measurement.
{"formula": "NiVSbO6", "space_group": "P-31c", "property": "Mössbauer parameters", "of": {"nucleus": "121Sb"}, "method": {"name": "r²SCAN", "program": "dft", "known_error": "In our tests its isomer shifts missed 16 measured ones by 0.5 mm/s on average, and its quadrupole couplings missed 83 measured ones of various elements, three of them Sb's, by 10% in the median."}, "notes": ["The parameters are for atoms at rest. Velocities are for the γ ray of 37.13 keV. They are calculated without the U, on the structure and in the magnetic order that r²SCAN+U gave. The coupling is eQVzz, for the ground level's tabulated quadrupole moment Q of −543 mb (Stone, IAEA, INDC(NDS)-0833, 2021).", "The hyperfine field rests on the calculated magnetic order, leaves out its orbital and dipolar parts, and isn't given as a value. At Sb in Pd₂MnSb it was 15% too large (Phys. Rev. C 13, OSTI 7362589).", "The isomer shift is against InSb, from the density at the nucleus by a straight line that is fitted to the measured shifts of 16 sites. In our tests that line put InSb itself at +0.47 mm/s, and not at zero. How well it ranks similar crystals hasn't been tested.", "Spin–orbit coupling is left out, which can move the gradients at and beside Sb. In our tests it moved some heavy elements' by next to nothing, and Bi's in Bi₂Se₃ by over half.", "The gradients are those of the magnetic state, whose order, uneven filling of the orbitals or slight distortion can give a site a gradient or an asymmetry that the structure's symmetry forbids.", "The remaining notes are on the crystal's structure and ground state.", "In our tests on oxides of divalent Mn or Ni, the gap in r²SCAN with a U was mostly too narrow, by up to 1.8 eV.", "r²SCAN+U can choose the wrong magnetic order, or give one to a crystal that really has none."], "values": {"sites": {"Sb": {"isomer_shift_mm_per_s": 7.82, "quadrupole_coupling_mm_per_s": -1.73, "Vzz_1e21_V_per_m2": 3.94, "asymmetry": 0, "Vzz_axis": "along c", "contact_hyperfine_field_T": null}}}, "structure": {"cell": {"a": 5.021, "c": 8.791}, "sites": [["Ni", "2b", 0, 0, 0], ["V", "2c", "1/3", "2/3", 0.25], ["Sb", "2d", "2/3", "1/3", 0.25], ["O", "12i", 0.015, 0.3604, 0.1319]], "relaxed_in": "r²SCAN+U (U = 2.4 eV on Ni and 1 eV on V)", "starting_structure": "a calculated one from the Alexandria database"}, "ground_state": {"method": "r²SCAN+U", "program": "dft", "energy_above_hull_meV_per_atom": 144, "magnetic_order": "antiferromagnetic"}, "notes_on_the_results": {"notes": ["At Sb the calculation gives a contact hyperfine field of size 1.1 T.", "By Löwdin's projections, Sb's valence shell holds 0.99 s and 1.75 p electrons, of which the p orbital along the axis of Vzz holds 0.57 electrons, and the two across it 0.59 each on average. These counts move charge from anions to cations, so they compare only between sites with like neighbours, and to about 0.03 electron. In our tests an imbalance of under 0.2 electron followed the gradient poorly. In a few test crystals an s electron was worth about −19 mm/s of shift, and a p electron +1."]}, "run_times": {"this_property": ["r²SCAN single point, 2 runs (36 atoms, spin-polarised): 13 s (24 k-points) and 23 s (90 k-points) on 16 vCPUs (AMD EPYC).", "r²SCAN single point with electric field gradients (36 atoms, 90 k-points, spin-polarised): 38 s on 16 vCPUs (AMD EPYC).", "r²SCAN single point (36 atoms, 90 k-points, spin-polarised): 46 s on 16 vCPUs (AMD EPYC).", "Together these used 32 vCPU-minutes."]}}